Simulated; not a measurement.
{"formula": "Na2MoO3(SeO3)", "space_group": "P2_13", "property": "orbital make-up of the electronic states", "method": {"name": "r²SCAN, with Löwdin's projections of the states", "program": "our DFT code", "known_error": "In our tests on 61 crystals, our DFT code and VASP agreed within 0.05 eV on a centre and 1 point on a share nine times in ten, but another choice of orbitals often changes a share by 10 to 60% of itself, and typically moves a centre by 0.1 eV, or by 0.3 for an early metal's d and 0.7 for a metal's p."}, "notes": ["Our DFT code projects the states on free atoms' orbitals, made orthogonal by Löwdin's method, and our own script averages over energy, so counts and shares are approximate.", "A shell's centre is the mean energy of the middle 80% of its filled states, over all its element's atoms, and its marks are the means around their 10% and 90% points. Its count includes its share of the bonds, so a formally empty shell has one too.", "What a shell has below the lowest energy that is counted, as in the 2s bands of N, O and F, is left out, so its count can be short.", "Energies are from the valence-band top, and states are counted down to −12 eV. A shell may have gaps between its marks, so its centre is a mean and needn't be a level. Weight in a distant band can pull a mark far out, and the centre too.", "The shares of the highest filled and the lowest empty state are means over any states that are degenerate with them. Those within 0.3 eV can differ, since a flatter band nearby can outweigh that state.", "The rest of the states lies in shells that aren't named, such as most elements' outer s, or in no orbital, as between the atoms. Most metals' empty p shells aren't projected on, so their neighbours' counts and shares take in part of that weight.", "These states are calculated without spin–orbit coupling, which would split Se 4p.", "The remaining notes are on the crystal's structure and ground state.", "In a wide-gap oxide of Ti, V, Nb, Ta, Mo or W, the gap in r²SCAN is typically 0 to 15% below the measured edge of absorption, by our tests."], "structure": {"cell": {"a": 8.339}, "sites": [["Na", "4a", 0.2523, 0.2523, 0.2523], ["Na", "4a", 0.467, 0.467, 0.467], ["Mo", "4a", 0.008, 0.008, 0.008], ["Se", "4a", 0.6732, 0.6732, 0.6732], ["O", "12b", 0.0046, 0.2558, 0.0999], ["O", "12b", 0.0136, 0.5778, 0.6893]], "relaxed_in": "r²SCAN", "starting_structure": "a measured one from the Crystallography Open Database"}, "values": {"filled_shells": {"Mo 4d": {"electrons_per_atom": 3.4, "centre_eV": -3.47, "lower_mark_eV": -5.1, "upper_mark_eV": -2.4}, "Se 4p": {"electrons_per_atom": 2.1, "centre_eV": -4.34, "lower_mark_eV": -5.8, "upper_mark_eV": -0.7}, "O 2p": {"electrons_per_atom": 4.8, "centre_eV": -1.93, "lower_mark_eV": -4.9, "upper_mark_eV": -0.3}}, "shares_within_0.3_eV_of_the_valence_band_top_percent": {"O 2p": 88, "Se 4p": 6, "the rest": 6}, "shares_within_0.3_eV_of_the_conduction_band_bottom_percent": {"Mo 4d": 56, "O 2p": 31, "Se 4p": 4, "the rest": 9}, "shares_of_the_highest_filled_state_percent": {"O 2p": 82, "Se 4p": 9, "the rest": 9}, "shares_of_the_lowest_empty_state_percent": {"Mo 4d": 59, "O 2p": 30, "Se 4p": 3, "the rest": 8}}, "ground_state": {"method": "r²SCAN", "program": "our DFT code", "energy_above_hull_meV_per_atom": 0, "magnetic_order": "none"}, "run_times": {"this_property": ["Our DFT code, r²SCAN single point with density of states (40 atoms, 3×3×3 k-mesh, 7×7×7 k-mesh for the density of states): 57 s on 16 vCPUs (AMD EPYC)."]}}